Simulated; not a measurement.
{"formula": "Sr2CoScO6", "space_group": "C2/m", "property": "magnetocrystalline anisotropy and orbital moments", "method": {"name": "r²SCAN with spin–orbit coupling, by second variation with a local stand-in for r²SCAN's exchange–correlation kernel in the spins' response", "program": "dft", "known_error": "On 20 ferromagnetic metals in our tests, given their measured structures and orders, it had the measured easy direction for 15 and the anisotropy constant within a factor of two for 10, but another order can reverse its sign."}, "notes": ["These values belong to the calculated collinear order, which may well not be the real one, and another order would have others.", "The finest k-mesh has 1,536 points, with 135 empty bands and a smearing of 0.1 eV.", "An element's sites are numbered as they come in the structure.", "The remaining notes are on the crystal's structure and ground state.", "r²SCAN+U can choose the wrong magnetic order, or give one to a crystal that really has none.", "With a U, an order of the d orbitals can distort a crystal far more than it really does."], "caution": "The crystal's structure or ground state is in some doubt; see the notes after the results.", "values": {"anisotropy_constant_MJ_per_m3": null}, "structure": {"cell": {"a": 9.575, "b": 5.515, "c": 9.579, "beta": 109.6}, "sites": [["Sr", "4i", 0.1255, 0, 0.3728], ["Sr", "4i", 0.3752, 0, 0.1231], ["Co", "2a", 0, 0, 0], ["Co", "2d", 0, 0.5, 0.5], ["Sc", "4i", 0.2511, 0, 0.7528], ["O", "4i", 0.1172, 0, 0.8795], ["O", "4i", 0.3792, 0, 0.6169], ["O", "8j", 0.1168, 0.2652, 0.618], ["O", "8j", 0.1197, 0.2381, 0.1192]], "relaxed_in": "r²SCAN+U (U = 2.3 eV on Co)", "starting_structure": "a calculated one from the Alexandria database"}, "ground_state": {"method": "r²SCAN+U", "program": "dft", "energy_above_hull_meV_per_atom": 46, "magnetic_order": "ferromagnetic", "kind_of_order_is_decided_in_this_method": false}, "notes_on_the_results": {"notes": ["None of the figures below is given as a value, since it is an oxide or a halide that comes out as a metal, which is often false and then spoils the anisotropy.", "Spin–orbit coupling is added to the collinear state by second variation. In r²SCAN the spin moments within atomic spheres are Co1 1.17, Co2 1.33, O4 0.09, O3 0.13, O1 0.09, O2 0.08 μB. This calculation leaves out the U, so its moments and gap differ from the ground state's. The net spin moment gives μ₀M = 0.20 T.", "The easiest direction comes out as [0.11 0 1]. Spins along b cost 0.138 meV per magnetic atom more, and along [1 0 0.23], the hardest, 0.302. The barrier between the first two is K = 0.185 MJ/m³, to within about 0.052 from the k-points and their smearing.", "Orbital moments within atomic spheres, in second variation, with the spins along [0.11 0 1] and then along b, and positive where parallel to the atom's spin: Co1 0.058 and 0.049; Co2 0.053 and 0.051; O4 0.003 and 0.002; O3 0.003 and 0.005; O1 0.004 and 0.003; O2 0.005 and 0.002 μB.", "The remaining notes are on the crystal's structure and ground state.", "The crystal's structure is within 0.1 Å of space group Fm-3m.", "The crystal's relaxation began in space group Fm-3m with 10 atoms in the primitive cell, and didn't keep that symmetry.", "The magnetic order is undecided, since an order that lay near or below parallel spins in rougher runs has no final run on this structure.", "The crystal comes out as a metal with its U, which suits insulators: a U favours moments, and an order of charges or orbitals that would open a gap can be missed."]}, "run_times": {"this_property": ["r²SCAN single point with force-theorem magnetic anisotropy, 2 runs (20 atoms, 192 k-points, spin-polarised): 6.0 min and 6.7 min (1,536-point k-mesh for the non-self-consistent bands) on 16 vCPUs.", "pymatgen, Ewald sums of magnetic dipoles: 1 s on 4 vCPUs (Intel Xeon).", "Together these used 3.4 vCPU-hours."]}}